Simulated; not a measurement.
{"material": "amorphous In₇₂Sn₂₈ oxide", "family": "amorphous oxide semiconductors", "design": {"base": "In", "second": "Sn", "second_percent": 28, "third": null, "third_percent": 0, "fourth": null, "fourth_percent": 0}, "nominal_atomic_percent": {"In": 27.27, "O": 62.12, "Sn": 10.61}, "method": "One cell of this glass, which learned potentials quenched from the melt and DFT then relaxed. One cell's values scatter about the glass's. Springs kept the hot anions from pairing. So fast a quench leaves more disorder than a real glass has, and the composition may really crystallise or unmix. VASP then calculated the cells in r²SCAN+rVV10 at one k-point, without spin. A cell counts as relaxed if no force is over 0.15 eV/Å. A learned potential proposes how the ions follow a strain or a field, and directions in which it slides are pinned. That can leave one cell's modulus a fifth too high. The moduli are Voigt's averages, an upper bound. Neighbours are counted within 1.32 times the cation's usual distance to its three nearest anions, and their means are over the cations. The mean bond length averages each kind of bond's median. The formation energy is from the elements' crystals and molecules, whose runs had their own cutoff and k-meshes, with no correction. The electrons' responses are plain r²SCAN's. ε∞ is from our DFT code, by perturbation theory on a 3×3×3 mesh, with the cells as VASP had relaxed them. The ions' part of κ is VASP's, with Born charges from a finite field at one k-point. The spectrum is VASP's, of independent electrons on a 3×3×3 mesh, with the empty bands raised by HSE06's shift. Tauc's line is fitted where α is 30,000 to 200,000 per cm, and no gap is given where it ends well below the cells' lowest transitions. The index is at 633 nm, from our DFT code's ε∞, with that spectrum's dispersion.", "check_against_measurements": {"summary": "Against measurements on dense films and bulk glasses of oxides and oxynitrides, this method's mean error, and its root-mean-square error in a change, were: density 1% low and 5% (45 cases); Young's modulus 18% low and 21% (29 cases); index 1% high and 3% (34 cases); dielectric constant κ 3% low and 37% (76 cases); Tauc gap 13% low and 23% (31 cases, and 1 with no value). Over amorphous materials of all sorts, they were 1% high and 2% for 50 bond lengths, and 1% high and 13% for 53 coordination numbers. No formation energy or thermal conductivity was compared. Those cases had ε∞ from VASP's finite field at one k-point, so the index and κ with our DFT code's ε∞ haven't been compared with measurements.", "properties": {"density": {"bar": "met", "least_change_taken_as_resolved": "12%"}, "Young's modulus": {"bar": "missed, with an error in a change of 21% (23% among films), against a bar of 11% and 64% for predicting no change", "least_change_taken_as_resolved": "26%"}, "refractive index": {"bar": "missed, with an error in a change of 4.1% among films, against a bar of 3.5% and 19% for predicting no change", "least_change_taken_as_resolved": "7%"}, "dielectric constant κ": {"bar": "missed, with an error in a change of 37% (45% among films), against a bar of 15% and 90% for predicting no change", "least_change_taken_as_resolved": "57%"}, "mean bond length": {"bar": "missed, with an error in a change of 2.7% among films, against a bar of 2% and 22% for predicting no change", "least_change_taken_as_resolved": "4%"}, "mean coordination number": {"bar": "missed, with an error in a change of 13% (15% among films), against a bar of 10% and 69% for predicting no change", "least_change_taken_as_resolved": "17%"}}}, "atoms_in_the_cell": {"In": 28, "O": 64, "Sn": 11}, "density_g_per_cm3": 6.835, "youngs_modulus_gpa": 111.419, "mean_coordination": 5.718, "mean_bond_length_angstrom": 2.135, "formation_energy_ev_per_atom": -1.783, "static_dielectric_constant": 16.649, "refractive_index": 2.205, "bulk_modulus_gpa": 120.057, "shear_modulus_gpa": 41.41, "electronic_dielectric_constant": 4.524, "hse06_gap_between_levels_at_gamma_ev": 1.894, "failures": [], "structure_from_the_learned_potential": {"cubic_cell_side_angstrom": 11.06, "positions_angstrom": {"In": [[8.303, 6.539, 0.054], [1.377, 3.675, 8.271], [6.016, 8.494, 2.5], [0.516, 5.719, 0.113], [9.816, 5.819, 7.994], [7.644, 8.852, 8.639], [3.945, 0.037, 3.422], [1.984, 0.791, 9.63], [3.162, 3.124, 0.593], [2.873, 5.892, 2.529], [7.708, 6.744, 5.392], [1.529, 8.947, 3.812], [0.371, 5.75, 4.987], [9.237, 3.281, 5.909], [4.43, 2.306, 7.686], [10.36, 8.672, 6.485], [9.223, 4.409, 2.484], [10.172, 2.361, 10.926], [10.38, 0.854, 7.637], [9.888, 0.588, 4.13], [2.695, 8.961, 0.505], [9.53, 8.175, 2.835], [4.692, 7.967, 5.918], [4.702, 9.68, 8.833], [1.457, 2.435, 4.765], [10.783, 8.683, 10.24], [8.107, 10.576, 0.562], [2.025, 7.244, 8.111]], "O": [[6.212, 9.436, 7.079], [6.265, 1.068, 7.139], [7.6, 5.466, 3.676], [4.534, 4.959, 1.196], [1.252, 0.238, 7.753], [9.567, 6.473, 1.718], [7.369, 4.429, 1.193], [1.89, 4.641, 1.239], [10.72, 9.898, 2.925], [6.83, 0.868, 1.52], [3.812, 0.33, 7.824], [10.856, 4.283, 7.012], [3.329, 8.863, 7.393], [1.351, 6.951, 3.545], [3.791, 1.45, 1.865], [5.943, 8.16, 9.68], [0.164, 2.14, 9.145], [8.878, 2.28, 2.725], [6.089, 6.656, 6.807], [10.263, 4.223, 4.285], [0.538, 1.391, 3.171], [2.253, 10.137, 2.275], [8.065, 1.536, 5.034], [10.061, 6.599, 9.901], [0.37, 6.817, 6.72], [4.511, 5.745, 3.935], [1.454, 5.505, 9.227], [8.733, 10.733, 8.421], [2.656, 3.229, 6.603], [6.457, 10.992, 10.031], [7.815, 5.198, 9.465], [3.68, 10.672, 10.456], [8.686, 8.788, 10.567], [5.967, 0.207, 4.195], [5.215, 3.967, 6.543], [7.928, 9.323, 2.248], [5.666, 3.184, 3.428], [5.111, 2.494, 10.961], [0.918, 7.718, 0.635], [4.882, 10.0, 1.755], [5.262, 5.196, 9.646], [3.208, 6.425, 6.427], [1.374, 1.795, 0.441], [1.062, 10.251, 10.834], [8.865, 2.271, 7.68], [10.163, 4.222, 0.593], [6.456, 6.905, 1.124], [9.938, 0.458, 0.669], [8.962, 10.176, 5.527], [3.889, 7.523, 1.534], [3.327, 7.75, 9.89], [3.487, 9.371, 4.752], [2.112, 4.398, 4.29], [6.291, 8.13, 4.502], [8.084, 2.23, 10.414], [2.976, 2.692, 9.35], [10.791, 1.706, 5.719], [0.452, 8.743, 8.355], [2.888, 0.92, 5.028], [8.173, 4.984, 6.674], [6.28, 3.075, 8.65], [9.671, 7.372, 4.738], [8.731, 7.626, 7.372], [0.84, 9.767, 5.56]], "Sn": [[6.439, 5.023, 7.853], [2.548, 10.525, 6.434], [0.707, 0.226, 1.56], [3.686, 4.734, 5.547], [5.093, 0.58, 0.543], [5.978, 4.984, 2.633], [4.839, 6.748, 10.853], [7.014, 1.793, 3.281], [7.059, 10.851, 5.84], [6.638, 3.718, 10.557], [7.465, 1.309, 8.715]]}}, "structure_relaxed_by_dft": {"cubic_cell_side_angstrom": 11.044, "positions_angstrom": {"In": [[8.279, 6.548, 0.055], [1.38, 3.67, 8.256], [6.014, 8.488, 2.512], [0.488, 5.724, 0.115], [9.828, 5.813, 7.98], [7.633, 8.829, 8.631], [3.937, 0.036, 3.411], [1.986, 0.79, 9.608], [3.158, 3.127, 0.574], [2.865, 5.878, 2.521], [7.709, 6.737, 5.399], [1.533, 8.934, 3.797], [0.368, 5.743, 4.972], [9.22, 3.272, 5.898], [4.426, 2.304, 7.667], [10.347, 8.661, 6.468], [9.205, 4.397, 2.48], [10.165, 2.352, 10.908], [10.368, 0.847, 7.621], [9.874, 0.584, 4.113], [2.676, 8.941, 0.493], [9.534, 8.16, 2.819], [4.688, 7.948, 5.912], [4.702, 9.68, 8.819], [1.451, 2.437, 4.755], [10.75, 8.693, 10.222], [8.088, 10.57, 0.574], [2.018, 7.238, 8.099]], "O": [[6.202, 9.414, 7.077], [6.254, 1.054, 7.121], [7.593, 5.455, 3.688], [4.521, 4.941, 1.206], [1.256, 0.24, 7.731], [9.552, 6.453, 1.711], [7.347, 4.386, 1.219], [1.89, 4.652, 1.199], [10.71, 9.887, 2.915], [6.813, 0.882, 1.52], [3.81, 0.335, 7.808], [10.848, 4.268, 6.988], [3.325, 8.853, 7.386], [1.35, 6.939, 3.535], [3.792, 1.467, 1.871], [5.929, 8.152, 9.693], [0.167, 2.134, 9.128], [8.866, 2.264, 2.732], [6.086, 6.66, 6.826], [10.254, 4.209, 4.272], [0.545, 1.397, 3.164], [2.26, 10.127, 2.264], [8.038, 1.532, 5.039], [10.031, 6.609, 9.882], [0.383, 6.811, 6.707], [4.514, 5.768, 3.94], [1.416, 5.503, 9.207], [8.726, 10.705, 8.414], [2.653, 3.227, 6.578], [6.438, 10.974, 10.008], [7.799, 5.186, 9.472], [3.668, 10.652, 10.441], [8.654, 8.78, 10.567], [5.957, 0.19, 4.179], [5.216, 3.969, 6.531], [7.924, 9.316, 2.258], [5.654, 3.194, 3.463], [5.102, 2.487, 10.934], [0.893, 7.72, 0.646], [4.884, 9.982, 1.742], [5.243, 5.182, 9.636], [3.211, 6.409, 6.429], [1.379, 1.799, 0.442], [1.056, 10.243, 10.808], [8.853, 2.264, 7.671], [10.141, 4.212, 0.589], [6.444, 6.883, 1.143], [9.924, 0.448, 0.674], [8.956, 10.157, 5.517], [3.877, 7.517, 1.53], [3.306, 7.714, 9.873], [3.492, 9.353, 4.741], [2.122, 4.395, 4.256], [6.302, 8.135, 4.515], [8.081, 2.213, 10.403], [2.981, 2.697, 9.326], [10.77, 1.695, 5.705], [0.437, 8.74, 8.338], [2.883, 0.918, 5.018], [8.163, 4.972, 6.674], [6.276, 3.064, 8.632], [9.67, 7.357, 4.726], [8.723, 7.611, 7.358], [0.842, 9.754, 5.543]], "Sn": [[6.433, 5.013, 7.85], [2.548, 10.509, 6.418], [0.714, 0.23, 1.557], [3.686, 4.728, 5.53], [5.079, 0.579, 0.54], [5.967, 4.987, 2.642], [4.827, 6.737, 10.841], [6.994, 1.796, 3.286], [7.048, 10.817, 5.824], [6.639, 3.699, 10.548], [7.456, 1.3, 8.698]]}}, "run_times": ["r²SCAN response to a field in our DFT code, 4 runs (103 atoms): 31 to 38 s each on one H100."]}